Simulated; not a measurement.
{"material": "amorphous Ta₂O₅ on monolayer MoSe₂", "family": "amorphous insulators on monolayer channels", "design": {"channel": "MoSe2", "host": "Ta", "guest": null, "share": 0.5, "nitrogen": 0}, "what": "one periodic stack of amorphous Ta₂O₅ and monolayer MoSe₂, with two interfaces", "formula": "Mo12Ta34H8O89Se24", "method": "A stack is periodic, with one perfect trigonal prismatic sheet of 12 formula units between the two faces of a film of the insulator. The film was melted and quenched alone by the learned potential PET-MAD, with every mass set to 25 u, and four hydrogens on each face, which extra anions balance (two H₂O in an oxide). Restraints kept it within 21 Å, the anions apart, and each hydrogen on an anion near its face. That potential, with D3's dispersion, laid the sheet on the film and set the stack's height. Then r²SCAN+rVV10 relaxed its atoms for up to about eight steps at Γ, and r²SCAN at one other k-point lined up the sheet and the film's middle by the potentials at their atoms. The insulator's edges are medians over 6 cells of the glass alone, which PET-MAD quenched and r²SCAN relaxed. They are from PBE0 with 1/ε∞ of exact exchange, in one snapshot of PET-MAD's zero-point and 300 K vibrations. The sheet is cut from the 2H crystal, as r²SCAN+rVV10 relaxes that. Its edges are the free sheet's in HSE06, each moved as spin–orbit coupling moves r²SCAN's. The code is our DFT code, but for the crystal, the spin–orbit shifts and the glass's ε∞, which are VASP's.", "check_against_measurements": {"summary": "This method failed its check, against 20 barriers for holes by photoemission on MoS₂ and WS₂ of one or more layers. A change of insulator was 1.31 eV off (root mean square), where 0.5 was allowed and predicting no change gives 1.28. The values were 1.0 eV off, and the worst, one each of TiO₂ and ZnO, 2.5 eV. Three changes of channel on silica were 0.95 eV off, against 0.57. Six conduction edges by internal photoemission were from 0.4 eV too low to 1.4 eV too high. These figures are from before hydrogen was tethered to the anions in the melt. The channel's gap, which the barrier for electrons subtracts, is unchecked, as are the density, the permittivity and the bonds.", "properties": {}}, "caveats": ["The barriers rest on the dipoles of the film's faces, which the potential and the assumed amount of hydrogen set, and the standard errors leave that out. The potential feels no long-range field, and nothing keeps a film unpolarised. So a stack's barriers are for the film's middle, between faces whose own can differ by 2 eV. An insulator that is grown on a sheet may meet it quite differently, and its screening of the sheet's gap isn't included.", "A stack has a gap if r²SCAN gives it over 0.3 eV at its one k-point. The others are averaged in, and the mean is unsound if they are the majority.", "By our own rule, a cell is partly crystallised if its cations' strongest Bragg peak is over half a perfect crystal's. Glassy ones have 0.15 to 0.4 of it, and some lie between.", "The hybrid's gaps of these glasses can miss those of real films by about 2 eV either way. Silica's is 9.9 eV against a measured 8.9 (Afanas'ev and Stesmans, 2000).", "The quick quench leaves defects in some films, such as molecules of water, or silicon with under four anions."], "this_stack": {"electron_barrier_ev": 0.561, "hole_barrier_ev": 3.319, "r2scan_gap_at_one_k_point_ev": 1.536}, "mean_of_all_stacks": {"electron_barrier_ev": 0.66, "hole_barrier_ev": 3.221, "percent_with_a_gap": 100.0}, "partly_crystallised": false, "strongest_bragg_peak_of_the_cations": 0.27, "closest_pair_across_without_hydrogen": {"atoms": "Se–O", "angstrom": 3.03}, "hydrogens_on_no_anion": 0, "oxygens_with_two_or_more_hydrogens": 0, "quench_ps": 13.8, "structure_from_learned_potential": {"lattice_angstrom": [[11.46, 0.0, 0.0], [-5.73, 9.924, 0.0], [0.0, 0.0, 27.946]], "sites_fractional": [["Mo", 0.1549, 0.6511, 0.0557], ["Se", 0.8217, 0.3187, 0.9964], ["Se", 0.8224, 0.3187, 0.1149], ["Mo", 0.3227, 0.9851, 0.0562], ["Se", 0.9888, 0.6512, 0.9963], ["Se", 0.9892, 0.6513, 0.1151], ["Mo", 0.1545, 0.151, 0.0569], ["Se", 0.8226, 0.817, 0.9966], ["Se", 0.8232, 0.8188, 0.115], ["Mo", 0.3216, 0.4855, 0.0569], ["Se", 0.9899, 0.152, 0.9966], ["Se", 0.9871, 0.1519, 0.1152], ["Mo", 0.4892, 0.8181, 0.0558], ["Se", 0.1564, 0.485, 0.9967], ["Se", 0.1531, 0.484, 0.1149], ["Mo", 0.489, 0.3181, 0.0568], ["Se", 0.1565, 0.9861, 0.997], ["Se", 0.1556, 0.9842, 0.1154], ["Mo", 0.656, 0.6512, 0.0563], ["Se", 0.3209, 0.3183, 0.9992], ["Se", 0.3217, 0.3183, 0.1162], ["Mo", 0.8227, 0.9845, 0.0555], ["Se", 0.489, 0.651, 0.9974], ["Se", 0.4894, 0.6525, 0.1157], ["Mo", 0.6564, 0.1517, 0.0561], ["Se", 0.3225, 0.8187, 0.9966], ["Se", 0.3221, 0.8177, 0.1149], ["Mo", 0.8227, 0.4852, 0.0558], ["Se", 0.4897, 0.1523, 0.9975], ["Se", 0.4896, 0.1511, 0.1155], ["Mo", 0.9896, 0.8178, 0.0558], ["Se", 0.6542, 0.4836, 0.9971], ["Se", 0.6565, 0.4851, 0.1155], ["Mo", 0.9882, 0.3186, 0.0555], ["Se", 0.6558, 0.9852, 0.9964], ["Se", 0.6562, 0.9838, 0.1143], ["O", 0.5301, 0.8645, 0.7546], ["Ta", 0.6265, 0.81, 0.3271], ["Ta", 0.8624, 0.8008, 0.6433], ["O", 0.2859, 0.3834, 0.3387], ["O", 0.758, 0.1978, 0.2945], ["Ta", 0.4658, 0.9409, 0.4189], ["O", 0.7811, 0.2584, 0.8621], ["O", 0.4932, 0.1326, 0.2793], ["O", 0.51, 0.1574, 0.532], ["O", 0.8721, 0.9774, 0.4774], ["Ta", 0.8803, 0.3717, 0.3141], ["O", 0.0415, 0.8966, 0.6283], ["O", 0.9394, 0.7598, 0.3051], ["O", 0.0119, 0.0869, 0.7171], ["O", 0.979, 0.7969, 0.7893], ["O", 0.0675, 0.1649, 0.3897], ["O", 0.2936, 0.9603, 0.5851], ["O", 0.4824, 0.1833, 0.727], ["O", 0.1374, 0.0295, 0.791], ["O", 0.9919, 0.8902, 0.4166], ["O", 0.9168, 0.0976, 0.8034], ["O", 0.8145, 0.7238, 0.5811], ["O", 0.4566, 0.7107, 0.8576], ["O", 0.3184, 0.3845, 0.5429], ["Ta", 0.7889, 0.5969, 0.3278], ["O", 0.8123, 0.1055, 0.4134], ["Ta", 0.3246, 0.7199, 0.267], ["O", 0.2956, 0.8458, 0.3878], ["O", 0.4432, 0.2843, 0.4258], ["Ta", 0.0905, 0.2636, 0.6897], ["O", 0.2826, 0.1567, 0.5029], ["Ta", 0.701, 0.9082, 0.5074], ["Ta", 0.8406, 0.2667, 0.4388], ["O", 0.2649, 0.2888, 0.7247], ["O", 0.5563, 0.5512, 0.5845], ["O", 0.2086, 0.4979, 0.8206], ["Ta", 0.926, 0.6731, 0.7316], ["O", 0.1067, 0.8158, 0.8734], ["O", 0.5044, 0.6056, 0.7915], ["O", 0.216, 0.2986, 0.6362], ["O", 0.2711, 0.3881, 0.4412], ["O", 0.0045, 0.5624, 0.7186], ["O", 0.3145, 0.0404, 0.8513], ["O", 0.9338, 0.4114, 0.7993], ["O", 0.9216, 0.1749, 0.6513], ["O", 0.7985, 0.5338, 0.7757], ["Ta", 0.6165, 0.3252, 0.4112], ["O", 0.6678, 0.9317, 0.2793], ["O", 0.5405, 0.8631, 0.3737], ["Ta", 0.6922, 0.2641, 0.5432], ["O", 0.5981, 0.3181, 0.8299], ["O", 0.5437, 0.1206, 0.4039], ["Ta", 0.9158, 0.0114, 0.4093], ["O", 0.6642, 0.1292, 0.2007], ["Ta", 0.7488, 0.0564, 0.6327], ["O", 0.4437, 0.6853, 0.2998], ["O", 0.7287, 0.4416, 0.555], ["Ta", 0.0012, 0.7813, 0.4641], ["O", 0.7649, 0.8426, 0.7918], ["O", 0.6486, 0.732, 0.5119], ["O", 0.1418, 0.6988, 0.7978], ["O", 0.1201, 0.8867, 0.5106], ["O", 0.6705, 0.1333, 0.7705], ["O", 0.7968, 0.9011, 0.3625], ["O", 0.6535, 0.96, 0.8451], ["Ta", 0.3747, 0.2394, 0.6935], ["O", 0.018, 0.3517, 0.338], ["O", 0.1967, 0.7257, 0.3059], ["Ta", 0.9578, 0.9663, 0.7688], ["Ta", 0.6056, 0.0644, 0.2572], ["O", 0.0656, 0.6796, 0.4346], ["O", 0.7207, 0.2001, 0.5993], ["O", 0.9689, 0.4476, 0.2528], ["Ta", 0.1439, 0.6696, 0.3737], ["Ta", 0.7735, 0.1287, 0.8199], ["Ta", 0.3151, 0.0171, 0.5235], ["O", 0.697, 0.5027, 0.3861], ["O", 0.7684, 0.8986, 0.6435], ["O", 0.433, 0.886, 0.2408], ["Ta", 0.6899, 0.5864, 0.5391], ["O", 0.3483, 0.9429, 0.7753], ["Ta", 0.1692, 0.3666, 0.3811], ["Ta", 0.2047, 0.8919, 0.6517], ["O", 0.1117, 0.8194, 0.7096], ["O", 0.7114, 0.3408, 0.4662], ["O", 0.3746, 0.9302, 0.6799], ["Ta", 0.3745, 0.438, 0.6058], ["O", 0.5782, 0.9169, 0.4664], ["O", 0.2607, 0.6195, 0.7226], ["O", 0.0752, 0.3581, 0.74], ["O", 0.8299, 0.6318, 0.6721], ["O", 0.3648, 0.9324, 0.4764], ["O", 0.2254, 0.5875, 0.2213], ["O", 0.7773, 0.3196, 0.3798], ["O", 0.4692, 0.3697, 0.6466], ["Ta", 0.5904, 0.8001, 0.8023], ["O", 0.9578, 0.5663, 0.3487], ["O", 0.0869, 0.425, 0.6517], ["Ta", 0.4166, 0.2281, 0.8511], ["O", 0.3416, 0.3289, 0.8238], ["Ta", 0.3649, 0.5024, 0.836], ["O", 0.8652, 0.5551, 0.8765], ["O", 0.5482, 0.4673, 0.4926], ["Ta", 0.1778, 0.8856, 0.8097], ["O", 0.671, 0.6661, 0.317], ["O", 0.6938, 0.9725, 0.5671], ["Ta", 0.1052, 0.5323, 0.769], ["Ta", 0.4942, 0.0149, 0.7318], ["Ta", 0.7924, 0.4259, 0.8285], ["O", 0.0174, 0.3715, 0.4373], ["O", 0.4297, 0.2763, 0.9115], ["O", 0.1664, 0.7149, 0.6283], ["O", 0.6342, 0.0388, 0.6807], ["O", 0.75, 0.4504, 0.2913], ["O", 0.8355, 0.6611, 0.4874], ["O", 0.7972, 0.2077, 0.5051], ["O", 0.353, 0.5857, 0.6252], ["Ta", 0.3673, 0.3398, 0.4811], ["O", 0.3872, 0.4864, 0.9024], ["O", 0.2638, 0.0844, 0.6631], ["Ta", 0.2132, 0.5976, 0.6584], ["O", 0.8871, 0.8324, 0.7158], ["O", 0.2169, 0.5652, 0.3831], ["H", 0.0282, 0.774, 0.2985], ["H", 0.5161, 0.2254, 0.277], ["H", 0.1301, 0.5202, 0.2287], ["H", 0.917, 0.4656, 0.2299], ["H", 0.4525, 0.7508, 0.8873], ["H", 0.1507, 0.8765, 0.8997], ["H", 0.9453, 0.6457, 0.8768], ["H", 0.4008, 0.4121, 0.9132]]}, "structure_after_r2scan": {"lattice_angstrom": [[11.46, 0.0, 0.0], [-5.73, 9.924, 0.0], [0.0, 0.0, 27.946]], "sites_fractional": [["Mo", 0.1131, 0.6387, 0.0568], ["Se", 0.7789, 0.3056, 0.997], ["Se", 0.7816, 0.3074, 0.1159], ["Mo", 0.2803, 0.9726, 0.0575], ["Se", 0.9472, 0.6397, 0.9973], ["Se", 0.9465, 0.6387, 0.1164], ["Mo", 0.113, 0.1392, 0.0571], ["Se", 0.7797, 0.805, 0.9974], ["Se", 0.7802, 0.806, 0.1164], ["Mo", 0.2798, 0.4727, 0.0573], ["Se", 0.9466, 0.1385, 0.9971], ["Se", 0.9459, 0.1395, 0.1161], ["Mo", 0.4467, 0.8062, 0.0575], ["Se", 0.1143, 0.4729, 0.997], ["Se", 0.1113, 0.4708, 0.1159], ["Mo", 0.4465, 0.3053, 0.0572], ["Se", 0.1142, 0.9727, 0.9977], ["Se", 0.113, 0.9727, 0.1166], ["Mo", 0.6133, 0.6393, 0.0572], ["Se", 0.2798, 0.3058, 0.9981], ["Se", 0.2797, 0.3056, 0.1167], ["Mo", 0.7798, 0.972, 0.0567], ["Se", 0.4466, 0.6409, 0.9983], ["Se", 0.4467, 0.6393, 0.117], ["Mo", 0.6138, 0.1391, 0.0573], ["Se", 0.2803, 0.8062, 0.9978], ["Se", 0.2792, 0.8051, 0.1168], ["Mo", 0.7802, 0.4729, 0.0565], ["Se", 0.4468, 0.1382, 0.9982], ["Se", 0.4474, 0.1392, 0.117], ["Mo", 0.9468, 0.8058, 0.057], ["Se", 0.6126, 0.4726, 0.9975], ["Se", 0.6138, 0.4724, 0.1164], ["Mo", 0.9463, 0.3057, 0.0561], ["Se", 0.6128, 0.9722, 0.9975], ["Se", 0.6139, 0.972, 0.1164], ["O", 0.5495, 0.8761, 0.7531], ["Ta", 0.6338, 0.8111, 0.3245], ["Ta", 0.8816, 0.8015, 0.6446], ["O", 0.2963, 0.3907, 0.3435], ["O", 0.7723, 0.1986, 0.2957], ["Ta", 0.4753, 0.9433, 0.4177], ["O", 0.7917, 0.267, 0.8616], ["O", 0.5024, 0.1277, 0.2936], ["O", 0.5161, 0.1567, 0.5347], ["O", 0.8768, 0.9804, 0.4753], ["Ta", 0.8892, 0.3739, 0.3141], ["O", 0.0602, 0.9079, 0.6309], ["O", 0.9504, 0.7665, 0.3087], ["O", 0.0141, 0.0774, 0.713], ["O", 0.9931, 0.8062, 0.7901], ["O", 0.0753, 0.1681, 0.3902], ["O", 0.3001, 0.9439, 0.5816], ["O", 0.4867, 0.1837, 0.725], ["O", 0.1531, 0.0379, 0.7879], ["O", 0.9928, 0.8871, 0.4154], ["O", 0.9349, 0.1059, 0.8009], ["O", 0.8327, 0.7224, 0.5826], ["O", 0.4681, 0.7299, 0.8567], ["O", 0.3333, 0.4015, 0.5473], ["Ta", 0.7984, 0.6002, 0.3296], ["O", 0.8146, 0.1033, 0.4105], ["Ta", 0.3321, 0.7186, 0.2649], ["O", 0.3065, 0.8503, 0.3858], ["O", 0.4518, 0.2901, 0.4299], ["Ta", 0.1023, 0.2586, 0.6875], ["O", 0.2938, 0.1659, 0.508], ["Ta", 0.707, 0.9085, 0.5061], ["Ta", 0.8403, 0.2624, 0.437], ["O", 0.2631, 0.2696, 0.7263], ["O", 0.571, 0.5636, 0.5859], ["O", 0.219, 0.5083, 0.8225], ["Ta", 0.962, 0.6846, 0.7323], ["O", 0.1381, 0.818, 0.8684], ["O", 0.5206, 0.6195, 0.7928], ["O", 0.2435, 0.2978, 0.6389], ["O", 0.2757, 0.3905, 0.4451], ["O", 0.0395, 0.5644, 0.7098], ["O", 0.331, 0.0537, 0.8456], ["O", 0.9373, 0.3919, 0.7952], ["O", 0.937, 0.1693, 0.6464], ["O", 0.8294, 0.5378, 0.7716], ["Ta", 0.6224, 0.3305, 0.4127], ["O", 0.6768, 0.933, 0.2767], ["O", 0.551, 0.8704, 0.3703], ["Ta", 0.6987, 0.2615, 0.5433], ["O", 0.614, 0.338, 0.8285], ["O", 0.5572, 0.126, 0.4072], ["Ta", 0.9217, 0.0124, 0.4074], ["O", 0.6518, 0.1414, 0.2054], ["Ta", 0.7616, 0.0518, 0.6317], ["O", 0.4519, 0.6852, 0.2977], ["O", 0.7351, 0.44, 0.5564], ["Ta", 0.0084, 0.7847, 0.4638], ["O", 0.7798, 0.8503, 0.792], ["O", 0.6667, 0.7365, 0.5125], ["O", 0.1233, 0.6888, 0.7888], ["O", 0.1263, 0.8982, 0.509], ["O", 0.6854, 0.147, 0.7683], ["O", 0.8048, 0.9038, 0.36], ["O", 0.6785, 0.9817, 0.8414], ["Ta", 0.3848, 0.2479, 0.6903], ["O", 0.0294, 0.3601, 0.34], ["O", 0.204, 0.7168, 0.3057], ["Ta", 0.969, 0.9694, 0.768], ["Ta", 0.6093, 0.0668, 0.2609], ["O", 0.0795, 0.6887, 0.4348], ["O", 0.7343, 0.1988, 0.5981], ["O", 0.9741, 0.4454, 0.2523], ["Ta", 0.1534, 0.6724, 0.374], ["Ta", 0.7992, 0.1516, 0.8158], ["Ta", 0.3219, 0.0186, 0.5227], ["O", 0.7082, 0.5106, 0.3886], ["O", 0.781, 0.895, 0.6444], ["O", 0.4391, 0.8895, 0.2423], ["Ta", 0.7041, 0.5886, 0.5406], ["O", 0.3629, 0.9391, 0.7732], ["Ta", 0.1758, 0.3701, 0.3848], ["Ta", 0.2268, 0.9011, 0.6498], ["O", 0.1418, 0.8401, 0.7119], ["O", 0.7195, 0.3452, 0.4671], ["O", 0.3944, 0.936, 0.6779], ["Ta", 0.3939, 0.4612, 0.611], ["O", 0.5758, 0.9032, 0.465], ["O", 0.2751, 0.6056, 0.7267], ["O", 0.0813, 0.3499, 0.7377], ["O", 0.8722, 0.6398, 0.6708], ["O", 0.3714, 0.9395, 0.4742], ["O", 0.2385, 0.588, 0.2181], ["O", 0.7825, 0.323, 0.3795], ["O", 0.4934, 0.407, 0.6563], ["Ta", 0.6076, 0.8162, 0.8027], ["O", 0.9672, 0.5686, 0.3501], ["O", 0.1004, 0.4142, 0.648], ["Ta", 0.4294, 0.2417, 0.8483], ["O", 0.3547, 0.345, 0.8227], ["Ta", 0.3829, 0.5188, 0.8367], ["O", 0.887, 0.5626, 0.8728], ["O", 0.557, 0.4715, 0.4959], ["Ta", 0.1955, 0.8971, 0.8051], ["O", 0.6796, 0.6668, 0.3165], ["O", 0.7042, 0.9698, 0.5668], ["Ta", 0.1162, 0.5245, 0.7696], ["Ta", 0.512, 0.0246, 0.73], ["Ta", 0.8067, 0.4301, 0.8268], ["O", 0.0173, 0.3662, 0.4393], ["O", 0.436, 0.2829, 0.9088], ["O", 0.1782, 0.7189, 0.6307], ["O", 0.6523, 0.045, 0.6803], ["O", 0.7601, 0.4534, 0.2937], ["O", 0.8454, 0.6603, 0.4884], ["O", 0.787, 0.1916, 0.502], ["O", 0.3574, 0.5938, 0.6318], ["Ta", 0.3742, 0.3477, 0.4867], ["O", 0.4224, 0.5059, 0.9011], ["O", 0.3032, 0.0984, 0.6522], ["Ta", 0.1994, 0.5888, 0.6651], ["O", 0.8973, 0.8223, 0.7173], ["O", 0.2251, 0.569, 0.3881], ["H", 0.0332, 0.7743, 0.297], ["H", 0.4721, 0.1836, 0.2785], ["H", 0.143, 0.5218, 0.2245], ["H", 0.9158, 0.441, 0.2265], ["H", 0.4686, 0.7699, 0.887], ["H", 0.1844, 0.8739, 0.8956], ["H", 0.9687, 0.6522, 0.8728], ["H", 0.4254, 0.4249, 0.9118]]}, "definitions": "The barrier for holes is the channel's valence edge less the insulator's, and that for electrons is the insulator's conduction edge less the channel's. By our own rule, the glass's valence edge passes over one filled level for every 20 anions, which in oxides usually puts it 0.2 to 0.7 eV under the highest, and with nitrogen can put it further. Its conduction edge passes over up to as many empty levels that are spread over fewer than ten atoms.", "run_times": ["r²SCAN and HSE06 on the channel in our DFT code, 2 runs (3 to 12 atoms): 10 to 58 s each on 16 vCPUs (AMD EPYC).", "melt, quench and vibrations of the glass with PET-MAD, 6 runs (98 atoms): 900 to 1,981 s each on 4 vCPUs (AMD EPYC, Intel Xeon).", "r²SCAN relaxation of the glass in our DFT code, 6 runs (98 atoms): 135 to 507 s each on 16 vCPUs (AMD EPYC, Intel Xeon).", "levels of the glass in our DFT code, once with HSE06 and twice with dielectric-dependent PBE0, 6 runs (98 atoms): 205 to 414 s each on 16 vCPUs (AMD EPYC).", "melt and quench of the film with PET-MAD, 16 runs (131 atoms): 1,099 to 2,170 s each on 4 vCPUs (AMD EPYC, Intel Xeon).", "relaxation of the sheet on the film with PET-MAD and D3, 16 runs (167 atoms): 329 to 909 s each on 4 vCPUs (AMD EPYC, Intel Xeon).", "r²SCAN+rVV10 relaxation of the stack in our DFT code, 16 runs (167 atoms): 90 to 178 s each on 16 vCPUs (AMD EPYC)."]}